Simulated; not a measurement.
{"formula": "Sc2Co3Cu", "space_group": "R-3m", "property": "electric field gradients and quadrupole couplings", "method": {"name": "r²SCAN", "program": "dft", "known_error": "In our tests on 74 crystals, none a known magnet or with a U, 83 quadrupole couplings lay typically 10% from the measured ones, but small ones can be far off, and in four salts with nearly degenerate d orbitals Fe's Mössbauer splittings were mostly 1.6 to 3 times too large."}, "notes": ["The gradients are for atoms at rest. Vzz is the tensor's principal value of largest size. A coupling is the size of eQVzz/h, for the isotope's tabulated quadrupole moment Q (Stone, IAEA, INDC(NDS)-0833, 2021).", "The gradients are those of the magnetic state, whose order, uneven filling of the orbitals or slight distortion can give a site a gradient or an asymmetry that the structure's symmetry forbids. Where it makes a site's atoms differ, the largest is given. An NQR line leaves out the hyperfine field of that order, which would split it.", "The remaining notes are on the crystal's structure and ground state.", "r²SCAN can give a metal moments that are too large, or that the real one lacks, and can choose the wrong order."], "caution": "Some of these results are doubtful; see the notes after them.", "structure": {"cell": {"a": 4.828, "c": 12.523}, "sites": [["Sc", "6c", 0, 0, 0.3817], ["Co", "9d", 0.5, 0, 0.5], ["Cu", "3a", 0, 0, 0]], "relaxed_in": "r²SCAN", "starting_structure": "a calculated one, made by putting other elements into a structure from the Materials Project or the Crystallography Open Database and relaxing it with the learned potential PET-OMat"}, "values": {"sites": {"Sc": {"Vzz_1e21_V_per_m2": -0.81, "asymmetry": 0.0, "isotope": "45Sc", "quadrupole_coupling_size_MHz": 4.32, "highest_NQR_line_MHz": 0.925}, "Co": {"Vzz_1e21_V_per_m2": -1.6, "asymmetry": 0.38, "isotope": "59Co", "quadrupole_coupling_size_MHz": 16.3, "highest_NQR_line_MHz": 3.44}, "Cu": {"Vzz_1e21_V_per_m2": -6.11, "asymmetry": 0.0, "Vzz_axis": "along c", "isotope": "63Cu", "quadrupole_coupling_size_MHz": 32.5, "highest_NQR_line_MHz": 16.3}}}, "ground_state": {"method": "r²SCAN", "program": "dft", "energy_above_hull_meV_per_atom": 0, "magnetic_order": "ferromagnetic"}, "notes_on_the_results": {"notes": ["By Löwdin's projections, Cu's d orbitals hold 9.68 electrons, and dxy + dx²−y² − (dxz + dyz)/2 − dz² is +0.01, with z along the axis of Vzz. These counts move charge from anions to cations, so they compare only between sites with like neighbours, and to about 0.03 electron. A positive imbalance makes Vzz more positive, but uneven p orbitals, which aren't counted, often outweigh it.", "At Sc and Co, a coarser mesh of k-points may change the gradient by up to a quarter, or by 0.04 × 10²¹ V/m² where it is small."]}, "run_times": {"this_property": ["r²SCAN single point with electric field gradients, 2 runs (6 atoms, spin-polarised): 35 s (13×13×13 k-mesh) and 80 s (17×17×17 k-mesh) on 16 vCPUs.", "r²SCAN single point (6 atoms, 1,200 k-points, spin-polarised): 64 s on 4 vCPUs (AMD EPYC).", "Together these used 35 vCPU-minutes."]}}